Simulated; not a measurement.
{"formula": "Ba3SnO4", "space_group": "Pmn2_1", "property": "dielectric response", "method": {"name": "r²SCAN perturbation theory, at 0 K", "program": "dft", "known_error": "In our tests against measurements, in r²SCAN, electronic permittivities of main-group and closed-shell compounds were typically 4% too high (65 crystals)."}, "notes": ["The indices and the reflectance, at normal incidence, hold well below the gap and above the vibrations, and the polarisability is by Clausius and Mossotti's relation. A single permittivity is a mean over directions, and the single index and the reflectance follow from the mean electronic permittivity. The principal indices are listed lowest first, and the birefringence is their spread.", "Tensors have x along a and y in the plane of a and b, and a Born tensor is that of the atom at its site's listed position, with a row for each direction of the field. An element's sites are numbered in the structure's order.", "The listed frequencies are harmonic, at Γ and transverse, with each degenerate set given once, and a negative one is imaginary. Stability away from Γ wasn't calculated.", "The values leave out spin–orbit coupling.", "The remaining notes are on the crystal's structure and ground state.", "The gap in r²SCAN is typically 20 to 30% too narrow, by our tests."], "caution": "Some of these results are doubtful; see the notes after them.", "structure": {"cell": {"a": 10.451, "b": 5.561, "c": 5.574}, "sites": [["Ba", "2a", 0, 0.2431, 0], ["Ba", "4b", 0.2506, 0.7486, 0.0081], ["Sn", "2a", 0, 0.7514, 0.5087], ["O", "2a", 0, 0.1163, 0.4806], ["O", "2a", 0, 0.7357, 0.8742], ["O", "4b", 0.2491, 0.2394, 0.022]], "relaxed_in": "r²SCAN", "starting_structure": "a calculated one from the Alexandria database"}, "values": {"static_permittivity": null, "electronic_permittivity": 4.57, "ionic_permittivity": null, "refractive_index": 2.14, "principal_refractive_indices": [2.092, 2.093, 2.228], "birefringence": 0.136, "reflectance_below_the_gap": 0.132, "electronic_polarisability_Å3_per_formula_unit": 21.0, "static_permittivity_tensor": null, "electronic_permittivity_tensor": [[4.96, 0, 0], [0, 4.38, 0], [0, 0, 4.37]], "born_charges_e": [{"site": "Ba1", "mean": 2.85, "tensor": [[3.29, 0, 0], [0, 2.62, -0.07], [0, -0.03, 2.64]]}, {"site": "Ba2", "mean": 2.77, "tensor": [[2.78, 0.11, 0.06], [0.12, 2.78, 0.02], [0.12, 0, 2.76]]}, {"site": "Sn", "mean": 2.25, "tensor": [[3.02, 0, 0], [0, 1.84, -0.07], [0, -0.12, 1.89]]}, {"site": "O1", "mean": -2.47, "tensor": [[-2.23, 0, 0], [0, -3.31, -0.03], [0, 0.39, -1.86]]}, {"site": "O2", "mean": -2.46, "tensor": [[-2.23, 0, 0], [0, -1.85, 0.25], [0, -0.14, -3.32]]}, {"site": "O3", "mean": -2.85, "tensor": [[-3.71, -0.23, 0.24], [0.02, -2.43, 0.01], [0, 0, -2.43]]}], "infrared_active_frequencies_cm-1": [-136, 54, 55, 60, 60, 67, 87, 88, 90, 91, 103, 105, 109, 112, 118, 129, 130, 131, 144, 161, 168, 172, 173, 191, 193, 275, 277, 285, 286, 310, 365, 458, 470, 510, 513], "permittivity_that_each_adds": null, "other_optical_frequencies_cm-1": [-119, 62, 74, 105, 112, 142, 160, 179, 256, 363], "highest_polar_longitudinal_frequency_cm-1": 558}, "ground_state": {"method": "r²SCAN", "program": "dft", "energy_above_hull_meV_per_atom": 74, "magnetic_order": "none"}, "notes_on_the_results": {"notes": ["The static permittivity is too unsure to count as a result. A vibration at Γ is imaginary, at 136i cm⁻¹, so in r²SCAN the crystal would distort, unless zero-point motion or heat holds it. The ions' response holds only at a minimum. Moving the atoms along the vibration at 136i cm⁻¹ would lower the space group to Pc. From the electrons and the real vibrations alone, the static permittivity would be 21.2 along a, 26.7 along b and 25.7 along c, with a mean of 24.5. That leaves out a polar vibration that came out imaginary or at zero, so a real crystal's value may be far higher for a field along that vibration's dipole.", "The lowest optical vibration's kinetic energy is 58% O and 40% Sn, and the highest one's 90% O.", "By site, the lowest vibration's kinetic energy is 57% O3 and 40% Sn.", "The remaining notes are on the crystal's structure and ground state.", "The crystal's relaxation moved far from the starting structure."]}, "run_times": {"this_property": ["r²SCAN DFPT Γ-point phonons, permittivity and Born charges with their ground state (16 atoms, 36 k-points, further k-points of its own for the field's response): 74 s on 16 vCPUs (AMD EPYC)."]}}